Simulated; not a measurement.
{"formula": "C19H16N2O2", "space_group": "P-1", "property": "refractive index and optical absorption", "method": {"name": "r²SCAN+rVV10 by independent particles, moved to HSE06's gap, without excitons, local fields, phonons or spin–orbit coupling", "program": "dft", "known_error": "In our tests on three crystals of molecules or rare-gas atoms the refractive index was 6 to 9% too high, partly because their relaxed cells are denser than the measured ones."}, "notes": ["Local fields, which are strong in a molecule or a molecular ion, would lower the index most along its bonds, and can halve the birefringence, though they hardly changed a carbonate's.", "The onsets rest on HSE06's gap, which is too narrow in such crystals, and leave out excitons, which lower a real edge and so take back much of that error, or reverse it. In our two tests, that gap lay 0.3 and 0.4 eV above the measured edge of absorption.", "Coordinates of k are in the reciprocal axes of the conventional cell.", "The remaining notes are on the crystal's structure and ground state.", "In a crystal of molecules, the gap in r²SCAN+rVV10 was typically 35 to 45% narrower than by G₀W₀ in our tests."], "values": {"refractive_index_at_long_wavelengths": 1.82, "electronic_permittivity": 3.33, "refractive_index_at_589_nm": 1.89, "refractive_index_at_589_nm_by_polarisation": {"at 44° from a": 1.6, "at 46° from c": 1.88, "at 34° from b": 2.15}, "birefringence_at_long_wavelengths": 0.459, "birefringence_at_589_nm": 0.553, "abbe_number": 15, "onset_of_direct_absorption_at_1_per_μm_eV": 3.52, "onset_above_band_gap_eV": 0.04, "onset_of_direct_absorption_at_10_per_μm_eV": 3.73, "direct_absorption_at_589_nm_per_μm": 0, "efficiency_of_an_ideal_solar_cell_0.5_μm_thick_by_direct_absorption_percent": 1.2}, "structure": {"cell": {"a": 8.942, "b": 9.428, "c": 9.214, "alpha": 91.77, "beta": 102.8, "gamma": 105.87}, "sites": [["C", "2i", 0.0302, 0.0023, 0.2121], ["C", "2i", 0.0629, 0.8805, 0.153], ["C", "2i", 0.1201, 0.6845, 0.4734], ["C", "2i", 0.1442, 0.5859, 0.2433], ["C", "2i", 0.1468, 0.1389, 0.2432], ["C", "2i", 0.1944, 0.8266, 0.5735], ["C", "2i", 0.2106, 0.6225, 0.1092], ["C", "2i", 0.2114, 0.8933, 0.1213], ["C", "2i", 0.2376, 0.5097, 0.0297], ["C", "2i", 0.2459, 0.7642, 0.0572], ["C", "2i", 0.2949, 0.1525, 0.2118], ["C", "2i", 0.3048, 0.5425, 0.9071], ["C", "2i", 0.3268, 0.0312, 0.149], ["C", "2i", 0.3377, 0.4301, 0.8141], ["C", "2i", 0.3404, 0.2917, 0.8629], ["C", "2i", 0.3661, 0.4599, 0.673], ["C", "2i", 0.3704, 0.186, 0.7739], ["C", "2i", 0.3943, 0.3536, 0.5838], ["C", "2i", 0.397, 0.2163, 0.6336], ["H", "2i", 0.0285, 0.2257, 0.87], ["H", "2i", -0.0074, 0.6673, 0.4239], ["H", "2i", 0.0865, 1.0096, 0.7662], ["H", "2i", 0.1215, 0.2343, 0.2901], ["H", "2i", 0.1331, 0.5878, 0.531], ["H", "2i", 0.1439, 0.8187, 0.6712], ["H", "2i", 0.1721, 0.9203, 0.5148], ["H", "2i", 0.2077, 0.3989, 0.065], ["H", "2i", 0.3234, 0.8454, 0.6141], ["H", "2i", 0.322, 0.2655, 0.9723], ["H", "2i", 0.3641, 0.5668, 0.6344], ["H", "2i", 0.3725, 0.0798, 0.8153], ["H", "2i", 0.3879, 0.2578, 0.2348], ["H", "2i", 0.4129, 0.3775, 0.4739], ["H", "2i", 0.4418, 0.0437, 0.1227], ["H", "2i", 0.4199, 0.1342, 0.5634], ["O", "2i", 0.049, 0.4679, 0.2497], ["O", "2i", 0.2013, 0.6959, 0.3519], ["N", "2i", 0.3127, 0.7887, 0.9402], ["N", "2i", 0.3442, 0.6815, 0.8687]], "relaxed_in": "r²SCAN+rVV10", "starting_structure": "a measured one from the Crystallography Open Database"}, "ground_state": {"method": "r²SCAN+rVV10", "program": "dft", "energy_above_hull_meV_per_atom": 222, "magnetic_order": "none"}, "notes_on_the_results": {"notes": ["Every transition is moved up by 0.79 eV, which makes the least direct gap 3.50 eV, as in HSE06. The band gap in HSE06 is 3.48 eV, and without phonons nothing is absorbed between the two.", "The transition across r²SCAN+rVV10's least direct gap, at a point near k = (0.11, 0.2, 0.24), is weak: its Kane energy 2|p|²/m is 0.02 eV, as a mean over polarisations. The first transition at that point whose mean Kane energy is 1 eV or more lies 0.72 eV higher.", "Some polarisation reaches 1 per μm at 3.51 eV, and each has done so by 3.89 eV. But they don't all reach it at once until 4.05 eV.", "Up to 11 eV, the mean ε₂, smoothed by 0.1 eV, has peaks of 4.6 at 4.3 eV, 1.2 at 5.0 eV, 6.1 at 6.2 eV and 1.4 at 7.6 eV.", "The remaining notes are on the crystal's structure and ground state.", "Its volume ends 9% smaller than in the measured structure from which it began. The calculation leaves out thermal and zero-point expansion."]}, "run_times": {"this_property": ["HSE06 single point with band energies (78 atoms, 12 k-points, bands at 8 k-points): 49 s on 32 vCPUs (Intel Xeon).", "r²SCAN+rVV10 single point with independent-particle optics (78 atoms, 36 k-points, 295 bands, k·p interpolation between the k-points): 47 s on 16 vCPUs (AMD EPYC).", "r²SCAN+rVV10 single point with independent-particle optics (78 atoms, 36 k-points, 1 k-point for the optics, 107 empty bands): 32 s on 16 vCPUs (AMD EPYC).", "Together these used 47 vCPU-minutes."]}}